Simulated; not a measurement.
{"formula": "La2Pd2O7", "space_group": "Fd-3m", "property": "electronic permittivity and Born charges", "method": {"name": "HSE06 perturbation theory, with the ions held, on the structure from r²SCAN", "program": "dft", "known_error": "In our tests of HSE06 on 19 crystals without moments, the electronic permittivity was typically 2% from the measured one, and at worst 35% too low."}, "notes": ["The indices and the reflectance, at normal incidence, hold well below the gap and above the vibrations, and the polarisability is by Clausius and Mossotti's relation.", "Tensors have x along a and y in the plane of a and b, and a Born tensor is that of the atom at its site's listed position, with a row for each direction of the field. An element's sites are numbered in the structure's order.", "The structure's stability wasn't tested in HSE06."], "caution": "Some of these results are doubtful; see the notes after them.", "structure": {"origin_choice": 2, "cell": {"a": 10.509}, "sites": [["La", "16c", 0, 0, 0], ["Pd", "16d", 0.5, 0.5, 0.5], ["O", "8a", 0.125, 0.125, 0.125], ["O", "48f", 0.42, 0.125, 0.125]], "relaxed_in": "r²SCAN", "starting_structure": "a calculated one from the Alexandria database"}, "values": {"electronic_permittivity": 7.45, "refractive_index": 2.73, "principal_refractive_indices": [2.729, 2.729, 2.729], "birefringence": 0.0, "reflectance_below_the_gap": 0.215, "electronic_polarisability_Å3_per_formula_unit": 23.6, "electronic_permittivity_tensor": [[7.45, 0, 0], [0, 7.45, 0], [0, 0, 7.45]], "born_charges_e": [{"site": "La", "mean": 4.16, "tensor": [[4.16, 0.14, 0.14], [0.14, 4.16, 0.14], [0.14, 0.14, 4.16]]}, {"site": "Pd", "mean": 3.63, "tensor": [[3.63, -0.67, -0.67], [-0.67, 3.63, -0.67], [-0.67, -0.67, 3.63]]}, {"site": "O1", "mean": -2.83}, {"site": "O2", "mean": -2.12, "tensor": [[-1.27, 0, 0], [0, -2.55, -1.3], [0, -1.3, -2.55]]}]}, "ground_state": {"method": "r²SCAN", "program": "dft", "energy_above_hull_meV_per_atom": 0, "magnetic_order": "none"}, "notes_on_the_results": {"notes": ["Where the gap without exact exchange is narrow or closed, as it is here, HSE06's electronic permittivity can be far off.", "The remaining notes are on the crystal's structure and ground state.", "In our tests on compounds of Rh, Ir, Pd, Pt or Au with oxygen or a halogen, so narrow a gap in r²SCAN was typically 45 to 65% narrower than HSE06's, which may itself be too wide."]}, "run_times": {"this_property": ["HSE06 single point (22 atoms, 3×3×3 k-mesh): 10 s on 16 vCPUs (AMD EPYC).", "HSE06 DFPT permittivity and Born charges with their ground state (22 atoms, 3×3×3 k-mesh, further k-points of its own for the field's response): 89 s on 32 vCPUs (Intel Xeon).", "Together these used 50 vCPU-minutes."]}}